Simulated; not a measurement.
{"property": "core-level binding energies and their shifts (XPS)", "surface": "amorphous Si₃N₄ with 4.3 NH₂ and 4.3 NH per nm²", "species": "EtOH (ethanol), adsorbed whole. No atom of it is within bonding distance of the surface. It donates 1 hydrogen bond and accepts 1 hydrogen bond.", "structure_from": "r²SCAN+rVV10 in our DFT code relaxed it, after a search with a learned potential. It's the lowest structure found in which the adsorbate stays whole, and its reactions, which may lead lower, weren't searched for. In that functional it lies at -0.84 eV from the clean slab and the free adsorbate.", "series": ["Core levels after adsorption of water and the alcohols, ROH, on amorphous Si₃N₄ with 4.3 NH₂ and 4.3 NH per nm², changing the group R", "Core levels after adsorption of ethyl compounds, EtX, on amorphous Si₃N₄ with 4.3 NH₂ and 4.3 NH per nm², changing the head group X", "Core levels after adsorption of EtOH on NHx-ended silicon nitride, changing its form and face"], "slab": "The slab was cut from a glass that learned NEP potentials quenched from the melt, and that r²SCAN+rVV10 relaxed to zero stress. Its lower part is held, and the cut bonds there are capped with H. The learned PET-MAD-S 1.6 annealed both the glass and the slab's top, and r²SCAN+rVV10 then chose among several forms. Here its cell has 31 Si, 46 N, 34 H, 2 C and O in all, on 1.16 nm², which makes 0.86 of the added species per nm². This is one patch of 1.2 nm² of one glass, whose sites differ from each other and from other patches'. Its top has tetrahedra that share an edge, which may be unusually reactive. The clean face is metastable, as a rearranged form of a slab of 105 atoms lies about 2.9 eV lower in r²SCAN+rVV10.", "definition": "A binding energy is the energy that takes one electron out of that atom's core shell, with the other electrons relaxed and the nuclei held, as in the main line of an X-ray photoelectron spectrum (XPS). It counts from the clean face's vacuum level, with the substrate's own lines held where they are on the clean face, as spectra are aligned in practice. A measured spectrum counts from the sample's Fermi level, and so lies several eV lower, so it's the distances between the lines here, the substrate's included, that compare with one. A shift is this line less the other, so that a positive one is a higher binding energy. Its initial-state part is the change in the depth of the shell's Kohn–Sham level without a hole, and its final-state part is the rest, which is negative where the hole is better screened. Satellites, multiplets and vibrations are left out.", "method": "Plane-wave PAW DFT in VASP 6.6.1, in r²SCAN, HSE06 and PBEsol, all on that one structure, with a cutoff of 450 eV, real-space projectors, Gaussian smearing of 0.05 eV, the Γ point, and the Coulomb kernel cut off across the vacuum. The PAW files are Si_GW, N_GW, H, C and O. Each energy is the difference of two self-consistent total energies, with and without the hole (ΔSCF). The hole is spherical and has no spin, and the rest of the core is frozen. The runs have no spin. The electron leaves the slab. Our own classical correction turns the thin slab, with a hole in every cell, into a thick solid with one hole. It treats the hole as a charge in a layered dielectric (after Komsa and Pasquarello, Phys. Rev. Lett. 110, 095505, 2013), whose permittivity is the slab's own answer to a field in r²SCAN. With a hole the bands' fillings are held, with few or no empty bands, so VASP's warnings of too few bands and of their order are expected. The energy is minimised until a step gains under 3 meV, or for at most 16 steps (twice, if those still gain over 30), in PBEsol from the ground state's orbitals, and then in each other functional from the last one's. That aims at the state which grows out of the ground state, though where the hole pulls an empty level down, electrons can drift into it. Charges are Bader's, from critic2, and count the hole's own. They're only a rough guide to a shift, since a hole makes its atom's basin swell, and the border between two atoms of one element moves easily. So a species' gain of Bader electrons overstates what the hole draws from the slab, most of all where its atom is bonded to the surface. A bond here is a distance within about 0.4 Å of the sum of two covalent radii.", "scale": "The calculation gives only differences, so each functional is made to match one measured line of each element, which no shift depends on: O 1s at 539.9 eV in H2O gas (as given by Ozaki et al., 2016); C 1s at 290.84 eV in CH4 gas (as given by Wang and Chong, 2025); N 1s at 405.52 eV in NH3 gas (as given by Jana and Herbert, 2023); Si 2p3/2 at 107.1 eV in SiH4 gas (our estimate from the 107.3 eV that Ozaki et al., 2016 give for Si 2p, which we take for the doublet's centre).", "known_errors": "Our lab check was on OH, water and small molecules on oxides, half of them on TiO₂. r²SCAN missed 14 measured shifts between two lines of one element in one sample by 0.30 eV on average, or 11% of their mean size (HSE06 by 0.31 eV and PBEsol by 0.29 eV), and by 1.1 at most, and had the right sign in 14 of the 14 of 0.2 eV or more. It missed 4 distances between lines of unlike elements by 0.34 eV on average, or 0.16% (HSE06 by 0.26 eV and PBEsol by 0.53 eV), and by 0.5 at most. That met our own marks. It had no case like this one, with such a species on this sort of substrate, so these values' errors may be larger. On the molecules by which we chose the PAW files, r²SCAN's shifts differed on average from those of all-electron PySCF, whose whole core relaxes, by 0.03 eV for O (2%; 8 molecules; 0.05 eV in the final-state part alone), 0.05 eV for C (1%; 10 molecules; 0.03 eV in the final-state part alone), 0.04 eV for N (1%; 8 molecules; 0.02 eV in the final-state part alone) and 0.18 eV for Si (7%; 6 molecules; 0.11 eV in the final-state part alone). In tests on a few insulators and semiconductors, a line moved by 0.03 eV on average and 0.16 at most with the holes twice as far apart, at the same coverage (21 holes, in PBEsol); by 0.03 eV on average and 0.10 at most with a thicker slab (9 holes, in PBEsol); by 0.01 eV on average and 0.08 at most with a finer k-mesh (15 holes, in PBEsol); by 0.03 eV on average and 0.13 at most with a cutoff of 600 eV and exact projectors (9 holes, in r²SCAN). Between our thin slabs of one compound, the distance of the substrate's own lines from each other varies by up to about 0.4 eV (0.7 in SrTiO₃). No shift of a surface species from a free molecule was checked against measurements, and such a one also has the error of the face's vacuum level. The lines are for this coverage, and include the field of the species in the other cells. In three PBEsol tests outside metals, a quarter of the coverage moved a line by 0.14 to 0.37 eV, or 14 to 27% of the species' change to the vacuum level. A line also depends on its structure: bonds 0.02 Å shorter moved one molecule's Hf 4f by 0.22 eV.", "substrate": {"about": "Its own lines are of a hole on one atom near the clean slab's middle, which is only 5 Å under its outermost atoms, moved by their initial-state shifts to the mean of that element's atoms there.", "binding_energy_eV": {"Si 2p3/2": {"r²SCAN": 105.23, "HSE06": 105.27, "PBEsol": 105.11}, "N 1s": {"r²SCAN": 401.02, "HSE06": 401.07, "PBEsol": 401.17}}, "standard_deviation_of_those_atoms'_levels_in_r²SCAN_eV": {"Si": 0.29, "N": 0.36}, "electronic_permittivity_in_the_slab's_middle_in_r²SCAN": 4.1, "change_of_the_vacuum_level_from_the_clean_face's_in_r²SCAN_eV": 0.02}, "lines": [{"line": "O 1s", "atom": "O1", "which_is": "O in EtOH (which has no bond to the surface), bonded to H and C", "atoms_like_it_with_itself": 1, "bond_lengths_ang": {"H": [0.99], "C": [1.42]}, "hydrogen_bonds": ["accepted from N, 2.28 Å from the H", "donated to N, 1.92 Å from the H"], "height_over_the_clean_face's_outermost_heavy_atom_ang": -0.4, "binding_energy_eV": {"r²SCAN": 536.39, "HSE06": 536.38, "PBEsol": 536.4}, "shifts": [{"from": "free EtOH's O bonded to H and C", "eV": {"r²SCAN": -2.37, "HSE06": -2.38, "PBEsol": -2.44}, "initial-state_part_in_r²SCAN_eV": -0.62, "final-state_part_in_r²SCAN_eV": -1.75}], "in_r²SCAN": {"bader_charge_without_and_with_the_hole_e": [-1.24, -0.77], "species'_gain_of_bader_electrons_with_the_hole": 0.14, "correction_for_the_hole's_images_already_included_eV": 2.58}}, {"line": "C 1s", "atom": "C2", "which_is": "C in EtOH (which has no bond to the surface), bonded to 2 H, O and C", "atoms_like_it_with_itself": 1, "bond_lengths_ang": {"H": [1.09, 1.1], "O": [1.42], "C": [1.52]}, "height_over_the_clean_face's_outermost_heavy_atom_ang": 1.0, "binding_energy_eV": {"r²SCAN": 290.84, "HSE06": 290.87, "PBEsol": 290.79}, "shifts": [{"from": "free EtOH's C bonded to 2 H, O and C", "eV": {"r²SCAN": -1.5, "HSE06": -1.5, "PBEsol": -1.57}, "initial-state_part_in_r²SCAN_eV": -0.3, "final-state_part_in_r²SCAN_eV": -1.2}], "in_r²SCAN": {"bader_charge_without_and_with_the_hole_e": [0.56, -0.56], "species'_gain_of_bader_electrons_with_the_hole": 0.08, "correction_for_the_hole's_images_already_included_eV": 2.75}}, {"line": "C 1s", "atom": "C3", "which_is": "C in EtOH (which has no bond to the surface), bonded to 3 H and C", "atoms_like_it_with_itself": 1, "bond_lengths_ang": {"H": [1.09, 1.09, 1.09], "C": [1.52]}, "height_over_the_clean_face's_outermost_heavy_atom_ang": 1.2, "binding_energy_eV": {"r²SCAN": 289.3, "HSE06": 289.32, "PBEsol": 289.25}, "shifts": [{"from": "free EtOH's C bonded to 3 H and C", "eV": {"r²SCAN": -1.44, "HSE06": -1.42, "PBEsol": -1.52}, "initial-state_part_in_r²SCAN_eV": -0.21, "final-state_part_in_r²SCAN_eV": -1.23}], "in_r²SCAN": {"bader_charge_without_and_with_the_hole_e": [0.02, -1.1], "species'_gain_of_bader_electrons_with_the_hole": 0.07, "correction_for_the_hole's_images_already_included_eV": 2.77}}], "agreement_of_the_functionals": {"shifts_whose_sign_they_agree_on": 3, "shifts_whose_sign_they_disagree_on": 0, "their_mean_span": "0.07 eV, or 4% of the shifts' mean size"}, "structure": {"about": "In Å, with z along the outward normal. The atoms with lines are numbered, and the rest of the species and the slab's nearest atoms follow.", "cell_ang": [[10.728, 0.0, 0.0], [0.593, 10.854, 0.0], [0.0, 0.0, 22.0]], "atoms": ["O1 0.00 0.00 0.00", "C2 -0.04 0.37 1.37", "C3 -0.59 1.78 1.56", "H -1.62 1.83 1.21", "H -0.01 2.50 1.00", "H -0.58 2.06 2.62", "H 0.99 0.31 1.74", "H -0.63 -0.35 1.95", "H -0.94 -0.10 -0.29", "N -2.81 -0.46 -0.50", "H 1.76 1.39 -0.37", "H -3.51 2.70 0.21", "H -3.27 0.44 -0.42", "H 0.55 -1.37 -1.92", "H -3.11 -1.06 0.27", "H 1.31 3.65 -0.98", "H 0.82 -2.53 -0.19", "N 2.50 2.09 -0.44", "Si -2.99 -1.21 -2.07", "H 2.33 -1.87 -0.37", "H 3.04 2.07 0.42", "N -3.60 3.35 -0.56", "N -2.16 -0.12 -3.18", "N 0.18 -1.66 -2.82", "N 0.80 3.81 -1.85", "N 1.76 -2.68 -0.52", "N -1.42 2.53 -2.29", "N 0.55 0.82 -3.21", "N -2.23 -2.77 -1.85", "Si -0.53 -0.37 -3.62", "Si -2.31 3.90 -1.59"]}, "run_times": ["the ground state of a slab in VASP, in PBEsol and then r²SCAN and then HSE06, with its answer to a field (114 atoms): 699 s on 16 vCPUs (Intel Xeon).", "a core hole of a slab in VASP, in PBEsol and then r²SCAN and then HSE06, 3 runs (114 atoms): 304 to 453 s each on 16 vCPUs (AMD EPYC, Intel Xeon)."]}